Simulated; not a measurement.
{"formula": "Ti6CuGa5", "space_group": "Cmmm", "property": "electric field gradients and quadrupole couplings", "method": {"name": "r²SCAN", "program": "dft", "known_error": "In our tests on 74 crystals, none a known magnet or with a U, 83 quadrupole couplings lay typically 10% from the measured ones, but small ones can be far off, and in four salts with nearly degenerate d orbitals Fe's Mössbauer splittings were mostly 1.6 to 3 times too large."}, "notes": ["The gradients are for atoms at rest. Vzz is the tensor's principal value of largest size. A coupling is the size of eQVzz/h, for the isotope's tabulated quadrupole moment Q (Stone, IAEA, INDC(NDS)-0833, 2021). A site's number counts its element's sites in the structure's order.", "The gradients are those of the magnetic state, whose order, uneven filling of the orbitals or slight distortion can give a site a gradient or an asymmetry that the structure's symmetry forbids. Where it makes a site's atoms differ, the largest is given. An NQR line leaves out the hyperfine field of that order, which would split it."], "caution": "The crystal's structure or ground state is in some doubt; see the notes after the results.", "values": {"sites": {"Ti1": {"Vzz_1e21_V_per_m2": 2.92, "asymmetry": 0.18, "isotope": "49Ti", "quadrupole_coupling_size_MHz": 17.5, "highest_NQR_line_MHz": 3.73}, "Ti2": {"Vzz_1e21_V_per_m2": 2.46, "asymmetry": 0.13, "isotope": "49Ti", "quadrupole_coupling_size_MHz": 14.7, "highest_NQR_line_MHz": 3.14}, "Cu": {"Vzz_1e21_V_per_m2": -2.49, "asymmetry": 0.08, "Vzz_axis": "along c", "isotope": "63Cu", "quadrupole_coupling_size_MHz": 13.2, "highest_NQR_line_MHz": 6.62}, "Ga1": {"Vzz_1e21_V_per_m2": -8.86, "asymmetry": 0.15, "isotope": "69Ga", "quadrupole_coupling_size_MHz": 36.6, "highest_NQR_line_MHz": 18.4}, "Ga2": {"Vzz_1e21_V_per_m2": -7.33, "asymmetry": 0.19, "isotope": "69Ga", "quadrupole_coupling_size_MHz": 30.3, "highest_NQR_line_MHz": 15.3}, "Ga3": {"Vzz_1e21_V_per_m2": -8.31, "asymmetry": 0.07, "isotope": "69Ga", "quadrupole_coupling_size_MHz": 34.4, "highest_NQR_line_MHz": 17.2}}}, "structure": {"cell": {"a": 3.952, "b": 11.834, "c": 7.828}, "sites": [["Ti", "4k", 0, 0, 0.2509], ["Ti", "8n", 0, 0.3325, 0.2449], ["Cu", "2b", 0.5, 0, 0], ["Ga", "2c", 0.5, 0, 0.5], ["Ga", "4i", 0, 0.1582, 0], ["Ga", "4j", 0, 0.1673, 0.5]], "relaxed_in": "r²SCAN", "starting_structure": "a calculated one from the Alexandria database"}, "ground_state": {"method": "r²SCAN", "program": "dft", "energy_above_hull_meV_per_atom": 19, "magnetic_order": "ferrimagnetic"}, "notes_on_the_results": {"notes": ["By Löwdin's projections, Cu's d orbitals hold 9.64 electrons, and dxy + dx²−y² − (dxz + dyz)/2 − dz² is +0.02, with z along the axis of Vzz. These counts move charge from anions to cations, so they compare only between sites with like neighbours, and to about 0.03 electron. A positive imbalance makes Vzz more positive, but uneven p orbitals, which aren't counted, often outweigh it.", "At Ti1, Ti2, Ga1, Ga2 and Ga3, a coarser mesh of k-points may change the gradient by up to a quarter, or by 0.04 × 10²¹ V/m² where it is small.", "The remaining notes are on the crystal's structure and ground state.", "DFT often gives a metal weak moments that the real one lacks, so this one's may not be real."]}, "run_times": {"this_property": ["r²SCAN single point with electric field gradients, 2 runs (12 atoms, spin-polarised): 46 s (540 k-points) and 73 s (1,024 k-points) on 16 vCPUs (AMD EPYC).", "r²SCAN single point (12 atoms, 540 k-points, spin-polarised): 51 s on 16 vCPUs (AMD EPYC).", "Together these used 45 vCPU-minutes."]}}